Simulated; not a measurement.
{"material": "amorphous Hf₆₁Ba₃₉ oxynitride with 44% N", "nominal_atomic_percent": {"Ba": 16.81, "Hf": 26.3, "N": 25.03, "O": 31.86}, "how_its_cells_were_made": "The learned potential PET-MAD-S 1.6 cooled 6 melts of about 100 atoms (starting temperature 4500 K) at 99 K/ps, with its pressure corrected to DFT's, to 45% of their starting temperature, and then to 300 K in a few ps. VASP, in r²SCAN+rVV10 without spin, then relaxed each glass's atoms and volume at 0 K. Springs kept the hot anions from pairing. So fast a quench leaves more disorder than a real glass has, and the composition may really crystallise or unmix.", "cell": "Number 4 of 6. One cell's values scatter about the glass's.", "atoms_in_the_cell": {"Ba": 17, "Hf": 27, "N": 26, "O": 32}, "structure": {"method": "A learned potential's quench, last relaxed in r²SCAN+rVV10 by our DFT code.", "cubic_cell_side_angstrom": 12.032, "positions_angstrom": {"Ba": [[2.14, 1.43, 9.35], [6.21, 2.25, 2.8], [9.22, 10.1, 5.85], [7.75, 6.99, 6.29], [9.94, 3.54, 7.62], [0.56, 0.9, 5.72], [5.41, 6.44, 3.52], [2.95, 7.15, 6.1], [11.9, 10.38, 8.71], [9.01, 1.37, 5.03], [2.47, 10.63, 0.32], [9.04, 10.45, 0.05], [5.72, 8.9, 9.15], [0.5, 5.18, 8.67], [0.79, 4.8, 3.65], [0.55, 7.66, 1.23], [9.67, 7.6, 9.66]], "Hf": [[6.98, 5.12, 9.63], [11.12, 6.61, 5.74], [5.31, 0.15, 9.93], [4.81, 3.18, 11.61], [3.81, 4.22, 8.85], [1.03, 4.16, 11.87], [8.89, 0.0, 8.62], [9.88, 5.8, 0.57], [3.25, 11.01, 3.92], [11.82, 11.81, 2.67], [0.31, 9.33, 4.45], [6.33, 10.16, 3.65], [8.28, 2.11, 10.98], [5.63, 0.17, 6.12], [3.62, 6.2, 12.03], [8.58, 8.0, 2.64], [6.62, 2.32, 8.2], [11.39, 1.26, 11.42], [6.02, 4.27, 6.02], [3.52, 2.56, 5.69], [9.09, 4.97, 3.58], [3.19, 10.66, 6.98], [5.57, 9.34, 0.78], [2.25, 2.03, 2.27], [6.79, 6.56, 0.26], [10.49, 2.61, 1.95], [2.28, 7.81, 9.44]], "N": [[3.56, 0.5, 5.35], [9.82, 0.71, 10.29], [5.72, 4.33, 8.17], [5.01, 10.71, 11.32], [2.12, 9.89, 5.19], [10.63, 4.73, 2.15], [11.07, 11.03, 4.42], [3.14, 9.01, 8.12], [8.05, 3.36, 9.44], [9.93, 7.81, 0.96], [2.92, 4.22, 10.92], [2.83, 7.9, 11.36], [5.04, 7.21, 1.1], [2.7, 3.29, 7.45], [7.2, 0.71, 9.72], [7.33, 9.66, 1.82], [1.96, 0.1, 2.65], [4.87, 11.55, 8.02], [5.53, 5.19, 11.17], [4.72, 2.2, 9.83], [7.9, 6.16, 2.02], [5.45, 2.21, 6.36], [4.53, 10.08, 2.5], [0.66, 2.65, 1.15], [10.6, 0.44, 1.17], [7.39, 8.63, 4.36]], "O": [[9.62, 6.98, 4.18], [10.3, 0.61, 7.28], [7.29, 4.91, 4.57], [11.39, 1.7, 3.54], [9.1, 10.07, 8.71], [0.34, 7.91, 9.36], [0.69, 11.89, 10.87], [4.58, 3.95, 4.56], [7.36, 6.85, 8.79], [0.78, 5.78, 6.25], [0.42, 7.35, 4.01], [2.14, 2.73, 4.12], [8.75, 2.94, 3.02], [10.25, 6.2, 7.52], [5.35, 6.21, 6.1], [10.38, 4.66, 5.12], [3.98, 2.43, 1.3], [4.93, 10.33, 5.35], [6.66, 2.48, 0.19], [0.5, 9.85, 2.42], [7.5, 0.51, 7.09], [8.4, 5.7, 11.17], [1.66, 11.68, 7.66], [11.62, 5.59, 11.48], [2.94, 6.1, 8.66], [9.85, 2.87, 0.02], [6.92, 8.32, 11.4], [2.11, 5.51, 1.2], [7.8, 3.31, 6.69], [0.26, 2.91, 10.37], [6.89, 12.01, 4.34], [11.25, 8.64, 6.12]]}}, "density": {"method": "The volume that VASP's r²SCAN+rVV10 gave after the learned potential's quench.", "known_error": "It was 4% from the measured density (root mean square) in 45 oxide glasses and dense films.", "g_per_cm3": 7.65}, "thermal_conductivity": {"method": "Calculated by the harmonic theory of Allen and Feldman, in r²SCAN+rVV10 without spin, by our plane-wave PAW DFT code. That relaxed the cell's atoms again at its volume, to 0.003 eV/Å, and found its force constants by perturbation theory, at 500 eV and Γ. They were interpolated to 4×4×4 wavevectors, with the long-ranged forces of the Born charges. A mode's diffusivity sums its couplings to the others by the heat flux, and we gave that sum's delta function a Gaussian's standard deviation of 0.83 meV, which is four spacings of the lower half of the modes. The modes have Bose–Einstein statistics, and the structure is frozen at every temperature. Anharmonicity, the long free paths of sound waves, any electrons' heat and a film's interfaces are left out.", "known_error": "It usually reads low, and it failed its check on films. For about 55 bulk oxide glasses at room temperature, it gave a median 0.8 of the measured value, and 0.65 to 1.1 for eight in ten. About a quarter of those were measured as diffusivities, which we multiplied by our own heat capacities. For 19 oxide and nitride films the median was 0.8 too, but that range was 0.5 to 1.6, and it predicted the changes between one laboratory's films no better than assuming none. In–Zn and In–Ga–Zn oxides read 0.45 to 0.75, and no oxide of Hf or Zr could be checked. Other temperatures are nearly unchecked, and the cold values can be much lower still, as Si₃N₄'s was at 100 K.", "at_300_k_w_per_m_k": 0.593, "along_x_y_and_z_at_300_k_w_per_m_k": [0.591, 0.592, 0.597], "by_temperature_w_per_m_k": {"100 K": 0.348, "150 K": 0.442, "200 K": 0.511, "250 K": 0.559, "300 K": 0.593, "400 K": 0.636, "500 K": 0.659, "600 K": 0.673}}, "dielectric_response": {"method": "Perturbation theory in r²SCAN+rVV10 by our DFT code, on a shifted 2×2×2 mesh, with the ions' part from the harmonic modes at Γ. One soft mode can dominate that part in a cell.", "known_error": "These weren't themselves checked against measurements. In 356 oxide cells both constants were a median 2% above those of a method in VASP, whose static constant erred by about 25% against measured oxides. That one was 1.6 to 1.8 times too high for five of nine films with much La or Zr, and only 0.4 to 0.6 of the four highest measured constants, those of Nb₂O₅, SrTa₂O₆, LaLuO₃ and a bismuth borate.", "electronic_dielectric_constant": 4.87, "static_dielectric_constant": 17.4, "mean_born_charges_e": {"Ba": 2.8, "Hf": 4.21, "N": -3.05, "O": -2.57}}, "run_times": ["r²SCAN+rVV10 relaxation, perturbation theory with a field and Allen–Feldman sums in our DFT code (102 atoms): 1,172 s on 16 vCPUs (AMD EPYC)."]}